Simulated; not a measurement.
{"formula": "Mn2AuSe4", "space_group": "Fd-3m", "property": "magnetic moments under pressure", "method": {"name": "r²SCAN, from cells of slightly less and more volume with the shape and atoms relaxed, at 0 K", "program": "dft", "known_error": "In our tests of r²SCAN on three strongly magnetic metals, the net moment's fall with pressure was within 12% of the measured one in two of them, but three times too small in YFe₂, and in 29 crystals whose d ln m/d ln V was 1 or more, another meta-GGA found no magnetic order in half, and typically differed by a factor of two in the rest."}, "notes": ["The values leave out spin–orbit coupling.", "The remaining notes are on the crystal's structure and ground state.", "Without a U, r²SCAN can turn an insulating sulfide or selenide with moments into a metal, as r²SCAN did GaV₄S₈ in our tests, though most such metals had no gap in HSE06 either.", "r²SCAN can give a metal moments that are too large, or that the real one lacks, and can choose the wrong order."], "caution": "The crystal's structure or ground state is in some doubt; see the notes after the results.", "structure": {"origin_choice": 2, "cell": {"a": 10.72}, "sites": [["Au", "8a", 0.125, 0.125, 0.125], ["Mn", "16d", 0.5, 0.5, 0.5], ["Se", "32e", 0.2619, 0.2619, 0.2619]], "relaxed_in": "r²SCAN", "starting_structure": "a guess, made by putting other elements into a structure that a learned potential had relaxed, and scaling its cell"}, "values": {"log_moment_slope_with_log_volume": 0.77, "hydrostatic_bulk_modulus_GPa": 71.2}, "ground_state": {"method": "r²SCAN", "program": "dft", "energy_above_hull_meV_per_atom": 42, "magnetic_order": "ferromagnetic"}, "notes_on_the_results": {"notes": ["With 2% less and more volume (steps of 0.02 in ln V), and the shape and atoms relaxed, in the same magnetic order, the pressure changes by +1.49 and −1.36 GPa, which is a bulk modulus of 71.2 GPa.", "The integral of the spin density's size, which is 1.30 μB per atom, changes by −1.54% when squeezed and by +1.54% when stretched, so d ln m/d ln V is 0.77. The net moment changes by 0.000 and −0.001 μB per formula unit.", "The remaining notes are on the crystal's structure and ground state.", "The Mn ions lie on a symmetry axis and, by a rough count from the net moment, may have their d level partly filled, and no run started from a Jahn–Teller distortion that alternates from ion to ion. So r²SCAN could have missed a gap that needs such a distortion, or an order of the orbitals or charges."]}, "run_times": {"this_property": ["r²SCAN relaxation in a fixed cell, 3 runs (14 atoms, 7×7×7 k-mesh, spin-polarised, 2 steps): 29 to 36 s each on 16 vCPUs (Intel Xeon), summing to 95 s."]}}